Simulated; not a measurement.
{"formula": "Ni4IrPd", "space_group": "P4/mmm", "property": "Mössbauer parameters", "of": {"nucleus": "193Ir"}, "method": {"name": "r²SCAN", "program": "dft", "known_error": "These runs use the DFT code's usual PAW data, as the ground state did."}, "notes": ["The hyperfine field rests on the calculated magnetic order, leaves out its orbital and dipolar parts, which can be as large, and isn't given as a value. It has hardly been tested at this nucleus, and may be several times off.", "Spin–orbit coupling is left out, which can move the gradients at and beside Ir. In our tests it moved some heavy elements' by next to nothing, and Bi's in Bi₂Se₃ by over half.", "The gradients are those of the magnetic state, whose order, uneven filling of the orbitals or slight distortion can give a site a gradient or an asymmetry that the structure's symmetry forbids.", "The remaining notes are on the crystal's structure and ground state.", "r²SCAN can give a metal moments that are too large, or that the real one lacks, and can choose the wrong order."], "values": {"sites": {"Ir": {"isomer_shift_mm_per_s": 0.65, "quadrupole_splitting_mm_per_s": 0.35, "Vzz_1e21_V_per_m2": 2.25, "asymmetry": 0, "Vzz_axis": "along c", "contact_hyperfine_field_T": null}}}, "structure": {"cell": {"a": 2.616, "c": 10.575}, "sites": [["Ni", "2g", 0, 0, 0.3249], ["Ni", "2h", 0.5, 0.5, 0.1711], ["Ir", "1a", 0, 0, 0], ["Pd", "1d", 0.5, 0.5, 0.5]], "relaxed_in": "r²SCAN", "starting_structure": "a calculated one from the Alexandria database"}, "ground_state": {"method": "r²SCAN", "program": "dft", "energy_above_hull_meV_per_atom": 69, "magnetic_order": "ferromagnetic"}, "notes_on_the_results": {"notes": ["The parameters are for atoms at rest. Velocities are for the γ ray of 73 keV. The splitting has the sign of eQVzz, for the ground level's tabulated quadrupole moment Q of +751 mb (Stone, IAEA, INDC(NDS)-0833, 2021).", "At Ir the calculation gives a contact hyperfine field of −46.1 T, counted as positive along the crystal's net spin moment.", "By Löwdin's projections in the DFT code, Ir's d orbitals hold 8.01 electrons, and dxy + dx²−y² − (dxz + dyz)/2 − dz² is −0.13, with z along the axis of Vzz. These counts move charge from anions to cations, so they compare only between sites with like neighbours, and to about 0.03 electron. A positive imbalance makes Vzz more positive, but uneven p orbitals, which aren't counted, often outweigh it.", "The isomer shift is against Ir metal, from the density at the nucleus by a straight line that is fitted to the measured shifts of 7 sites. So few sites make the known error itself unsure, and five of them are complex ions, which we calculated in salts of our own choice."]}, "run_times": {"this_property": ["r²SCAN single point with electric field gradients (6 atoms, 5,290 k-points, spin-polarised): 72 s on 16 vCPUs (Intel Xeon).", "r²SCAN single point with electric field gradients on a coarser k-mesh as a check (6 atoms, 2,592 k-points, spin-polarised): 79 s on 4 vCPUs (Intel Xeon).", "r²SCAN single point (6 atoms, 1,176 k-points, spin-polarised): 88 s on 4 vCPUs (AMD EPYC).", "Together these used 30 vCPU-minutes."]}}